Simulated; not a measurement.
{"formula": "Ca2SiO4", "space_group": "P2_1/c", "property": "point defect", "of": {"defect": "Nd on Ca's site", "site": ["Ca", "4e", 0.017, 0.0023, 0.2985]}, "method": {"name": "HSE06 supercell at one k-point, with the atoms held where r²SCAN left them after a search in PBEsol, and corrected for its size, with the 4f electrons of Nd held in the core, as many as Nd³⁺ has", "program": "VASP 6.6.1, with our DFT code for the band gap and the permittivities, and pydefect 0.10.1 for the correction", "known_error": "This sort of defect wasn't checked systematically, but donors' levels deeper than 0.1 eV were 0.3 eV from measured ones on average, and anion vacancies' 0.5 eV; any level at which the 4f shell of Nd gains or loses an electron is missing, and so is any charge that needs one."}, "notes": ["The 4f electrons of Nd are held in the core, so any band edge, level or trapping that they would bring is left out.", "Only the nearest neighbours are listed, so longer bonds may be left out.", "The remaining notes are on the crystal's structure and ground state.", "A real form can lie above another if it is made at high pressure or temperature. DFT can also misrank two forms, as r²SCAN puts rutile above anatase, and hcp Co above bcc.", "The gap in r²SCAN is typically 20 to 30% too narrow, by our tests."], "caution": "Some of these results are doubtful; see the notes after them.", "structure": {"cell": {"a": 5.505, "b": 6.738, "c": 10.387, "beta": 117.03}, "sites": [["Ca", "4e", 0.017, 0.0023, 0.2985], ["Ca", "4e", 0.2952, 0.6562, 0.5688], ["Si", "4e", 0.3494, 0.2184, 0.5817], ["O", "4e", 0.1499, 0.1679, 0.1375], ["O", "4e", 0.2752, 0.1704, 0.9271], ["O", "4e", 0.2755, 0.5138, 0.0583], ["O", "4e", 0.3287, 0.7501, 0.3066]], "relaxed_in": "r²SCAN", "starting_structure": "a measured one from the Crystallography Open Database"}, "values": {"host_band_gap_eV": 6.64, "stable_charges": [1, 0, -1], "transition_levels": [{"charges": "+1/0", "above_valence_band_eV": 5.82, "below_conduction_band_eV": 0.83}, {"charges": "0/-1", "above_valence_band_eV": 6.23, "below_conduction_band_eV": 0.41}]}, "ground_state": {"method": "r²SCAN", "program": "our DFT code", "energy_above_hull_meV_per_atom": 14, "magnetic_order": "none"}, "notes_on_the_results": {"notes": ["Charges from +1 to −1 were calculated, in a supercell of 112 atoms whose images lie 11.5 Å apart. There, at one mean-value k-point, away from Γ, VASP relaxed ten defect structures with PBEsol, and then, with r²SCAN, the best at each charge that the defect held. A relaxation stops, often at its first step in the second functional, once it is predicted to gain under 4 meV more in the first or 8 meV in the second, and that gain is counted. One that runs out of steps may have up to 50 meV left. The size correction (after Kumagai and Oba) uses a static permittivity of 11.0 to 13.6 by axis. Of two sites it is on the one that is lowest at a charge of +1, by 0.28 eV in PBEsol. Its other charges were started only there, and on another site its levels may differ.", "VASP then ran HSE06 on three of the defect's structures and on the perfect cell, with the atoms held. Those are the states that were stable in r²SCAN or might become so, and the hybrid hasn't tested any other charge. The valence-band top is the perfect cell's highest level, moved by r²SCAN's step from its k-point to the true top, and the gap of 6.6 eV is HSE06's by our DFT code.", "As the Fermi level rises through the gap, the defect's charge goes from +1 to 0, then −1. (+1/0) lies 5.82 eV above the valence-band top and 0.83 eV below the conduction-band bottom. (0/−1) lies 6.23 eV above the valence-band top and 0.41 eV below the conduction-band bottom.", "Counting from the valence-band top, the study from r²SCAN's energies, in the same gap, has (+1/0) at 5.75 eV; (0/−1) at 6.20 eV.", "At a charge of +1, it has 8 O at 2.40 to 2.56 Å, where Ca had 8 O at 2.39 to 2.64 Å. At a charge of 0, with one unpaired electron and 64% of the atoms' spin on one Nd, it has 8 O at 2.42 to 2.70 Å, where Ca had 8 O at 2.39 to 2.64 Å. At a charge of −1, it has 8 O at 2.42 to 2.73 Å and 1 Si at 2.76 Å, where Ca had 8 O at 2.39 to 2.64 Å.", "In the study in r²SCAN, the last electron at a charge of −1 is bound hardly more deeply, if at all, than one that traps itself in the perfect crystal, which gains 0.65 eV with its self-interaction avoided. So it may belong or pass to the host, and that charge may not be stable. HSE06 often makes so wide a gap too narrow, by a few tenths of an eV or, in the widest, by over 2 eV, so levels may lie further from one edge or both than is given, and one just inside the true gap may be missed.", "The remaining notes are on the crystal's structure and ground state.", "The crystal lies 14 meV per atom above another structure of this formula, a measured one (COD 9014595) in space group Pnma."]}, "run_times": {"this_property": ["Our DFT code, r²SCAN single point (28 atoms, 30 k-points): 12 s on 4 vCPUs (AMD EPYC).", "Our DFT code, HSE06 single point (28 atoms, 18 k-points): 55 s on 16 vCPUs (AMD EPYC).", "Our DFT code, r²SCAN single point with band energies (28 atoms, 72 k-points, bands at 4 k-points): 8 s on 16 vCPUs (AMD EPYC).", "Our DFT code, r²SCAN DFPT Γ-point phonons, permittivity and Born charges with their ground state (28 atoms, 30 k-points, further k-points of its own for the field's response): 61 s on 16 vCPUs (AMD EPYC).", "pydefect, finite-size charge corrections, 11 runs: 2 to 3 s each on 4 vCPUs, summing to 28 s.", "Its runs, timed or not, include those on the perfect crystal, and the semilocal search for the defect's structures."]}}